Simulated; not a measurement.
{"formula": "Y3Co2In3", "space_group": "C2/m", "property": "relaxed structure and formation energy", "method": {"name": "r²SCAN", "program": "dft", "known_error": "On magnetic metals in our tests, it missed measured formation enthalpies by 0.08 eV per atom and volumes by 2% on average. Its competing phases and elements may have used any of our builds. Put on one zero, their energies agreed within 0.13 meV per atom in nine of ten, but about one magnetic run in fifty ended in another state."}, "notes": ["A learned potential took the relaxation's first steps, and DFT finished it. No distortion of lower symmetry was looked for, except any that an order of spins or orbitals brings, so the crystal may be unstable against one.", "The hull is built from a list of measured and predicted phases of these elements, in the same method. Most of those were relaxed by a learned potential and then loosely by DFT, which in a few left the potential's cell as it was.", "In our tests the cohesive energies of 22 transition metals missed by 0.4 eV per atom on average, and a compound carries its elements' errors in proportion.", "The states at the Fermi level are averaged over about 0.1 eV.", "A label such as Y1 counts that element's sites, in the structure's order.", "The formation energy is relative to hcp Y (ferromagnetic in r²SCAN, unlike the real metal; the moments lower that metal by about 40 meV per Y atom), ferromagnetic fcc Co (lower in r²SCAN than its usual form) and tetragonal In.", "Our list of phases has no other structure of this formula, so none was compared.", "r²SCAN puts the magnetic metals Cr, Fe and Co too low in energy beside many of their compounds, so one that has been made can seem unstable, most of all where that element is among its competing phases. In our tests, the formation energies of CoSb, Co₂P, Zr₂Co, HfCo₂, FeGe, FeSi and Cr₃Si lay about 0.1 to 0.2 eV per atom above measured ones, but those of Pt's alloys with Cr or Fe (CrPt₃, FePt, FePt₃ and Fe₃Pt) lay about as far below.", "r²SCAN can give a metal moments that are too large, or that the real one lacks, and can choose the wrong order."], "caution": "Some of these results are doubtful; see the notes after them.", "structure": {"cell": {"a": 17.476, "b": 4.154, "c": 5.076, "beta": 98.75}, "sites": [["Y", "2a", 0, 0, 0], ["Y", "4i", 0.162, 0, 0.5717], ["Co", "4i", 0.2298, 0, 0.0808], ["In", "2d", 0, 0.5, 0.5], ["In", "4i", 0.3655, 0, 0.9283]], "relaxed_in": "r²SCAN", "before_relaxation": {"source": "a calculated one from the Alexandria database", "space_group": "C2/m", "cell": {"a": 16.358, "b": 4.485, "c": 4.965, "beta": 99.95}, "sites": [["Y", "2a", 0, 0, 0], ["Y", "4i", 0.1686, 0, 0.5863], ["Co", "4i", 0.2189, 0, 0.1052], ["In", "2d", 0, 0.5, 0.5], ["In", "4i", 0.3619, 0, 0.9243]]}}, "values": {"formation_energy_eV_per_atom": -0.376, "energy_above_hull_meV_per_atom": 92, "cohesive_energy_eV_per_atom": 4.0, "band_gap_eV": 0.0, "states_at_fermi_level_per_eV_per_atom": 0.48, "unenhanced_sommerfeld_coefficient_mJ_per_K2_per_mol_of_atoms": 1.13, "density_g_per_cm3": 6.65, "volume_Å3_per_atom": 22.77, "magnetic_order": "antiferromagnetic", "kind_of_order_is_decided_in_this_method": false, "net_moment_μB_per_formula_unit": 0.0, "dimensions_of_bonding": 3, "is_polar": false, "nearest_neighbours_Å": {"Co–Co": 2.38, "Co–In": 2.6, "Y–Co": 2.67, "Y–In": 3.12}, "neighbours": {"Y1": "8 In (4 at 3.12 and 4 at 3.28 Å) and 4 Y (2 at 3.73 and 2 at 3.82 Å)", "Y2": "4 Co (1 at 2.67, 1 at 2.92 and 2 at 3.16 Å), 7 In at 3.26 to 3.74 Å and 4 Y (1 at 3.73, 1 at 3.82 and 2 at 3.87 Å)", "Co": "2 Co at 2.38 Å, 3 In (1 at 2.60 and 2 at 2.66 Å) and 4 Y (1 at 2.67, 1 at 2.92 and 2 at 3.16 Å)", "In1": "8 Y (4 at 3.28 and 4 at 3.49 Å) and 4 In (2 at 3.44 and 2 at 3.45 Å) [distorted cuboctahedron]", "In2": "3 Co (1 at 2.60 and 2 at 2.66 Å), 6 Y (2 at 3.12, 2 at 3.26 and 2 at 3.37 Å) and 2 In at 3.44 and 3.45 Å"}, "lowest_mixture_of_other_formulas": [{"formula": "YIn", "space_group": "Cmcm", "share_of_atoms": 0.636, "formation_energy_eV_per_atom": -0.621, "structure_is_by_analogy": true}, {"formula": "YCo11", "space_group": "I4_1/amd", "share_of_atoms": 0.273, "formation_energy_eV_per_atom": -0.06, "structure_is_from": "our own calculations"}, {"formula": "Y3In5", "space_group": "Pnma", "share_of_atoms": 0.091, "formation_energy_eV_per_atom": -0.621, "structure_is_from": "the Materials Project"}], "energy_above_that_mixture_meV_per_atom": 92}, "notes_on_the_results": {"notes": ["The YIn in the mixture lies 17 meV per atom below a measured form, which is in space group Pm-3m (COD 1539397).", "The magnetic order is undecided, since the lowest states are too close to rank with confidence."]}, "run_times": {"relaxation_and_ground_state": ["The learned potential PET-OMat, first guess at the structure, which DFT may not use (8 atoms): 6 s on 4 vCPUs (AMD EPYC).", "r²SCAN single point, 2 runs (8 atoms): 15 s (60 k-points, spin-polarised) and 19 s (280 k-points, light settings) on 4 vCPUs (AMD EPYC).", "r²SCAN single point, 24 runs (spin-polarised): from 9 s (8 atoms, 280 k-points, light settings) to 1.7 min (32 atoms, 144 k-points) on 16 vCPUs (AMD EPYC), summing to 11 min.", "r²SCAN relaxation, 3 runs (spin-polarised): from 45 s (8 atoms, 240 k-points, 10 steps) to 2.2 min (32 atoms, 60 k-points, 7 steps) on 16 vCPUs (AMD EPYC), summing to 4.9 min.", "r²SCAN single point (16 atoms, 144 k-points, spin-polarised, light settings): 64 s on 16 vCPUs (AMD EPYC).", "r²SCAN single point with band energies (16 atoms, 288 k-points, bands at 204 k-points, spin-polarised): 86 s on 16 vCPUs (AMD EPYC).", "Together these used 5.0 vCPU-hours."]}}